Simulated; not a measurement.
{"formula": "Ti3IrO", "space_group": "I4/mcm", "property": "phonon spectrum", "method": {"name": "harmonic phonons by finite displacements in r²SCAN", "program": "Our DFT code for the forces and phonopy 4.13 for the interpolation, with our own scripts for the force constants and sums", "known_error": "In our tests of r²SCAN, 11 of 136 crystals with a measured structure had an imaginary mode, and in 7 crystals whose lowest mode was at 20i to 73i cm⁻¹, VASP's lay within 9 cm⁻¹ of it."}, "notes": ["The force constants are from frozen waves at 5 distinct wavevectors, on a superlattice that is at least 11 Å across. The softest waves were calculated again with more k-points.", "Its magnetic state has less symmetry than its space group, as has any distortion that comes with it, which can split modes, and where it makes two kinds of one named point, the softer is listed.", "The electrons are smeared by 0.15 eV, which weakens any anomaly that comes from the Fermi surface.", "The zone's boundary is listed only where a wave doubles the cell.", "The k-points can move a metal's low modes far: in our tests a denser mesh raised one by half in one metal, and made a large imaginary one real in another.", "The spectrum is that of this magnetic state, and weak moments that the real metal lacks could hide an instability.", "The dispersion's lines are in the reciprocal axes of the conventional cell, and run from Γ up to the wave that doubles the primitive cell. A point with * is interpolated, which is least sure for the lowest branches, and can make a real mode imaginary. The moments make some equivalent directions unlike. Each line is only one of those, and its indices don't say which.", "A negative frequency is an imaginary one.", "Wavevectors q are in the reciprocal axes of the conventional cell.", "The values leave out spin–orbit coupling."], "caution": "Some of these results are doubtful; see the notes after them.", "structure": {"cell": {"a": 5.68, "c": 8.329}, "sites": [["Ti", "4a", 0, 0, 0.25], ["Ti", "8h", 0.1969, 0.6969, 0], ["Ir", "4b", 0, 0.5, 0.25], ["O", "4c", 0, 0, 0]], "relaxed_in": "r²SCAN", "starting_structure": "a calculated one from the Open Quantum Materials Database"}, "values": {"has_imaginary_modes": true, "most_imaginary_frequency_cm-1": -29, "most_imaginary_at": "Γ", "highest_frequency_cm-1": 572, "optical_frequencies_at_gamma_cm-1": [-29, -26, 90, 91, 111, 112, 122, 131, 162, 162, 193, 207, 235, 235, 245, 270, 294, 294, 302, 318, 406, 490, 535, 535, 536, 572, 572], "frequencies_at_zone_boundary_cm-1": {"q = (1/2, 1/2, 0)": [-15, 53, 76, 90, 93, 105, 110, 136, 143, 156, 164, 179, 190, 220, 222, 229, 229, 232, 252, 253, 263, 278, 314, 351, 490, 527, 531, 537, 560, 564], "q = (0, 0, 1)": [58, 58, 78, 96, 97, 116, 126, 127, 154, 155, 157, 157, 188, 199, 210, 212, 225, 234, 238, 287, 287, 300, 311, 363, 505, 516, 534, 534, 569, 569], "q = (1/2, 0, 1/2)": [76, 76, 83, 83, 90, 90, 113, 114, 129, 130, 175, 175, 199, 199, 216, 216, 252, 252, 263, 263, 278, 279, 334, 335, 518, 518, 547, 547, 555, 555]}, "dispersion_cm-1": {"(ζ, 0, 0)": {"ζ = 0": [-29, -26, 0, 0, 0, 90, 91, 111, 112, 122, 131, 162, 162, 193, 207, 235, 235, 245, 270, 294, 294, 302, 318, 406, 490, 535, 535, 536, 572, 572], "ζ = 1/2*": [67, 75, 78, 82, 92, 98, 114, 114, 133, 150, 163, 176, 179, 188, 228, 235, 243, 256, 258, 263, 269, 289, 321, 356, 499, 530, 546, 549, 554, 556], "ζ = 1": [58, 58, 78, 96, 97, 116, 126, 127, 154, 155, 157, 157, 188, 199, 210, 212, 225, 234, 238, 287, 287, 300, 311, 363, 505, 516, 534, 534, 569, 569]}, "(ζ, ζ, 0)": {"ζ = 0": [-29, -26, 0, 0, 0, 90, 91, 111, 112, 122, 131, 162, 162, 193, 207, 235, 235, 245, 270, 294, 294, 302, 318, 406, 490, 535, 535, 536, 572, 572], "ζ = 1/24*": [-29, -20, 10, 16, 22, 90, 91, 112, 112, 123, 132, 162, 163, 193, 206, 235, 237, 245, 270, 293, 294, 302, 317, 405, 490, 535, 536, 536, 571, 572], "ζ = 1/4*": [-12, 53, 67, 77, 87, 90, 99, 115, 124, 139, 145, 182, 188, 192, 203, 220, 241, 262, 267, 273, 283, 292, 305, 378, 492, 533, 535, 549, 553, 568], "ζ = 1/2": [-15, 53, 76, 90, 93, 105, 110, 136, 143, 156, 164, 179, 190, 220, 222, 229, 229, 232, 252, 253, 263, 278, 314, 351, 490, 527, 531, 537, 560, 564]}, "(0, 0, ζ)": {"ζ = 0": [-29, -26, 0, 0, 0, 90, 91, 111, 112, 122, 131, 162, 162, 193, 207, 235, 235, 245, 270, 294, 294, 302, 318, 406, 490, 535, 535, 536, 572, 572], "ζ = 1/2*": [51, 51, 74, 74, 91, 92, 92, 97, 132, 132, 166, 167, 178, 198, 199, 222, 222, 239, 244, 291, 291, 300, 316, 383, 508, 524, 534, 535, 570, 570], "ζ = 1": [58, 58, 78, 96, 97, 116, 126, 127, 154, 155, 157, 157, 188, 199, 210, 212, 225, 234, 238, 287, 287, 300, 311, 363, 505, 516, 534, 534, 569, 569]}}, "density_of_states": {"bin_width_cm-1": 40, "percent_of_modes": [1, 9, 15, 9, 12, 9, 13, 7, 3, 1, 0, 0, 4, 12, 4], "percent_imaginary": 0.1}, "mean_frequency_cm-1": null, "zero_point_energy_meV_per_atom": null, "vibrational_entropy_J_per_K_mol_atoms": null, "isochoric_heat_capacity_J_per_K_mol_atoms": null}, "ground_state": {"method": "r²SCAN", "program": "our DFT code", "energy_above_hull_meV_per_atom": 6, "magnetic_order": "antiferromagnetic", "kind_of_order_is_decided_in_this_method": false}, "notes_on_the_results": {"notes": ["Those differ slightly, which adds to the error of any difference between the runs, and can by itself fail a check.", "There are imaginary modes at 3 of the 5 wavevectors that were calculated. The lowest calculated mode is 29i cm⁻¹ at Γ. It has 100% of its kinetic energy on Ti. Ti moves furthest. So in r²SCAN the crystal would distort at 0 K, but that functional can invent such a mode in a magnetic metal. In our test it gave a stable ferromagnet (hcp Co) a mode of about 250i cm⁻¹ in two codes, where PBEsol has a real one at 266 cm⁻¹.", "The sums over the modes don't count as values, since they need every mode to be real. With every imaginary mode, which is 0.1% of all, taken as a real one of the same size, the sums over the zone give a mean frequency of 254 cm⁻¹, a zero-point energy of 47.2 meV per atom, and at 298 K an entropy of 27.4 and a heat capacity of 21.4 J/(K·mol of atoms). The lowest gap in the spectrum runs from 406 to 490 cm⁻¹.", "The forces are those of its calculated antiferromagnetic order at 0 K.", "The remaining notes are on the crystal's structure and ground state.", "Another structure of this formula, one from OQMD in space group Cmcm, lies 6 meV per atom below the crystal.", "The magnetic order is undecided, since the lowest states are too close to rank with confidence. Only some starts reach its moments, and DFT often gives such a metal moments that the real one lacks, so this one's may not be real."]}, "run_times": {"this_property": ["Our DFT code, r²SCAN single point, 47 runs (spin-polarised): from 80 s (20 atoms, 360 k-points) to 27 min (40 atoms, 180 k-points) on 16 vCPUs, summing to 8.4 h.", "Our DFT code, r²SCAN single point, 18 runs (20 atoms, 768 k-points, spin-polarised): 8.7 to 32 min each on 16 vCPUs, summing to 6.5 h.", "Our DFT code, r²SCAN single point, 6 runs (40 atoms, 384 k-points, spin-polarised): 20 to 36 min each on 32 vCPUs (Intel Xeon), summing to 2.8 h.", "phonopy, phonon spectrum and thermal properties from given force constants (10 atoms): 2 s on 4 vCPUs (AMD EPYC).", "phonopy, phonon density of states from given force constants (10 atoms): 2 s on 4 vCPUs (AMD EPYC).", "phonopy, phonon dispersion from given force constants (10 atoms): 1 s on 4 vCPUs (AMD EPYC).", "Together these used 327 vCPU-hours."]}}